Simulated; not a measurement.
{"formula": "Y2UPu3N6", "space_group": "C2/m", "property": "relaxed structure and formation energy", "method": {"name": "r²SCAN", "program": "dft", "known_error": "On compounds of Pa to Cm in our tests, with or without rVV10, it missed over 50 measured formation enthalpies by 0.07 to 0.08 eV per atom and 147 volumes by 2.2% on average."}, "notes": ["A learned potential took the relaxation's first steps, and DFT finished it. No distortion of lower symmetry was looked for, except any that an order of spins or orbitals brings, so the crystal may be unstable against one.", "The values with spin–orbit coupling rest on a further run, with no atom moved and the spins started along c. All the others leave it out. With Pa to Cm we haven't tested the coupling's effect on the formation energy against measurement, and it can differ much between functionals and between programs.", "The hull is built from a list of measured and predicted phases of these elements, in the same method. Most of those were relaxed by a learned potential and then loosely by DFT, which in a few left the potential's cell as it was.", "In our tests the cohesive energies of 22 transition metals missed by 0.4 eV per atom on average, and a compound carries its elements' errors in proportion.", "In our tests the cohesive energies of Th to Cm missed by up to 1 eV per atom.", "The density takes Pu's mass number as 244.", "A label such as Pu1 counts that element's sites, in the structure's order.", "Our list of phases has no other structure of this formula, so none was compared.", "A partly filled 5f shell has several states in r²SCAN, and a calculation can end in one that is up to 0.1 eV per atom above the lowest, with another gap and another ranking of the magnetic orders. In our tests against measurement, r²SCAN bound U₂N₃ too strongly, by 0.12 to 0.15 eV per atom, though it had UN's formation energy right.", "The moments on uranium and plutonium are the spins alone, without the orbital moment, which opposes the spin and is usually as large or larger. The real moments on uranium and plutonium, and their order, may be quite different, or they may vanish. With five 5f electrons plutonium's real moment is about 1 μB at most, and with six it is zero, so a larger spin here doesn't mean a larger real moment.", "Uranium and plutonium have no stable isotopes, so this crystal is radioactive.", "Its two gaps alone don't show whether spin–orbit coupling has inverted the bands.", "r²SCAN can choose the wrong magnetic order, or give one to a crystal that really has none."], "values": {"formation_energy_eV_per_atom": -1.736, "energy_above_hull_meV_per_atom": 0, "cohesive_energy_eV_per_atom": 6.08, "band_gap_eV": 0.13, "gap_is_direct": false, "least_direct_gap_eV": 0.23, "density_g_per_cm3": 11.36, "volume_Å3_per_atom": 15.0, "magnetic_order": "antiferromagnetic", "kind_of_order_is_decided_in_this_method": true, "net_moment_μB_per_formula_unit": 0.0, "formation_energy_with_spin_orbit_eV_per_atom": -1.749, "band_gap_with_spin_orbit_eV": 0.06, "dimensions_of_bonding": 3, "is_polar": false, "nearest_neighbours_Å": {"U–N": 2.3, "Y–N": 2.44, "Pu–N": 2.5}, "neighbours": {"Y": "6 N (4 at 2.44 and 2 at 2.46 Å), 3 Y (1 at 3.46 and 2 at 3.47 Å), 3 U at 3.47 Å and 6 Pu (2 at 3.49 and 4 at 3.51 Å) [YN₆ octahedron, angles 83 to 94°]", "U": "6 N (4 at 2.30 and 2 at 2.33 Å), 6 Y at 3.47 Å and 6 Pu (2 at 3.51 and 4 at 3.53 Å) [UN₆ octahedron]", "Pu1": "6 N (4 at 2.50 and 2 at 2.60 Å), 6 Pu (2 at 3.43 and 4 at 3.49 Å), 4 Y at 3.51 Å and 2 U at 3.51 Å [PuN₆ octahedron, angles 82 to 98°]", "Pu2": "6 N (2 at 2.50, 2 at 2.51 and 2 at 2.60 Å), 6 Pu (3 at 3.43, 2 at 3.49 and 1 at 3.55 Å), 4 Y (2 at 3.49 and 2 at 3.51 Å) and 2 U at 3.53 Å [PuN₆ octahedron, angles 82 to 96°]", "N1": "1 U at 2.33 Å, 2 Y at 2.46 Å and 3 Pu (2 at 2.51 and 1 at 2.60 Å)", "N2": "1 U at 2.30 Å, 2 Y at 2.44 Å and 3 Pu (2 at 2.50 and 1 at 2.60 Å)"}, "lowest_mixture_of_other_formulas": [{"formula": "UPu3N4", "space_group": "P2/c", "share_of_atoms": 0.444, "formation_energy_eV_per_atom": -1.581, "structure_is_from": "Alexandria"}, {"formula": "Y5UN6", "space_group": "C2/m", "share_of_atoms": 0.333, "formation_energy_eV_per_atom": -1.909, "structure_is_from": "Alexandria"}, {"formula": "YPu3N4", "space_group": "Cmmm", "share_of_atoms": 0.222, "formation_energy_eV_per_atom": -1.674, "structure_is_from": "Alexandria"}], "energy_above_that_mixture_meV_per_atom": -25}, "structure": {"cell": {"a": 6.012, "b": 10.406, "c": 6.095, "beta": 109.19}, "sites": [["Y", "4g", 0, 0.3335, 0], ["U", "2a", 0, 0, 0], ["Pu", "2d", 0, 0.5, 0.5], ["Pu", "4h", 0, 0.1708, 0.5], ["N", "4i", 0.238, 0, 0.7649], ["N", "8j", 0.2337, 0.1576, 0.2279]], "relaxed_in": "r²SCAN", "before_relaxation": {"source": "a calculated one from the Alexandria database", "space_group": "C2/m", "cell": {"a": 6.021, "b": 10.424, "c": 6.027, "beta": 109.47}, "sites": [["Y", "4g", 0, 0.3337, 0], ["U", "2a", 0, 0, 0], ["Pu", "2d", 0, 0.5, 0.5], ["Pu", "4h", 0, 0.1693, 0.5], ["N", "4i", 0.2357, 0, 0.7565], ["N", "8j", 0.239, 0.1585, 0.2415]]}}, "notes_on_the_results": {"notes": ["Through its 6 N, Y shares edges with 3 Y, 3 U and 6 Pu, and corners with 6 Pu. Through its 6 N, U shares edges with 6 Y and 6 Pu, and corners with 6 Pu. Through its 6 N, each Pu shares edges with 4 Y, 2 U and 6 Pu, and corners with 4 Y and 2 U.", "The formation energy is relative to hcp Y (ferromagnetic in r²SCAN, unlike the real metal; the moments lower that metal by about 40 meV per Y atom), α-U, distorted δ-Pu (not its usual form, antiferromagnetic in r²SCAN, unlike the real metal) and N₂ molecules.", "In its magnetic order, a distortion shifts atoms by up to 0.02 Å, which is averaged out in the structure that is given. Before that averaging, Pu1 has 6 N at 2.49 to 2.62 Å.", "Its gap is called direct or indirect in the zone of the magnetic cell, which is twice as large as the crystal's primitive cell and folds its bands. r²SCAN puts the filled 5f levels of uranium and plutonium too high and the empty ones too low, so the real gap may be much wider than r²SCAN's."]}, "run_times": {"relaxation_and_ground_state": ["The learned potential PET-OMat, first guess at the structure, which DFT may not use (12 atoms): 11 s on 4 vCPUs (AMD EPYC).", "r²SCAN single point (12 atoms, 63 k-points, spin-polarised): 79 s on 4 vCPUs (Intel Xeon).", "r²SCAN single point, 24 runs (spin-polarised): from 38 s (12 atoms, 294 k-points, light settings) to 20 min (24 atoms, 144 k-points, light settings) on 16 vCPUs (Intel Xeon), summing to 2.1 h.", "r²SCAN single point, 2 runs (24 atoms, 144 k-points, spin-polarised, light settings): 8.0 to 13 min each on 32 vCPUs (Intel Xeon).", "r²SCAN relaxation, 2 runs (spin-polarised, 9 steps): 6.8 min (12 atoms, 240 k-points) and 12 min (24 atoms, 54 k-points) on 16 vCPUs (Intel Xeon).", "r²SCAN single point with band energies, 4 runs (24 atoms, spin-polarised): from 2.2 min (32 k-points, bands at 10 k-points) to 6.6 min (108 k-points, bands at 120 k-points) on 16 vCPUs (Intel Xeon), summing to 21 min.", "r²SCAN+SOC single point with band energies, 2 runs (24 atoms, 32 k-points): 6.0 min (bands at 10 k-points) and 85 min (with a search for the band edges over many further k-points) on 16 vCPUs (Intel Xeon).", "Together these used 80 vCPU-hours."]}}